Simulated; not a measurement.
{"material": "amorphous SiO₂/largely crystalline HfO₂ with an oxide layer of 75% In and 25% Ho", "family": "dipole layers between amorphous silica and largely crystalline hafnia", "design": {"dopant": "Ho", "codopant": "In", "share": 75}, "added_cations_1e14_per_cm2": {"Ho": 1.81, "In": 5.44}, "method": "Learned potentials made this structure. NEP89 quenched the two films, and PET-MAD relaxed them, and then, with every mass set to 25 u, melted the middle of the stack at 5000 K, held it at 3200 K for 4.5 ps, cooled it to 1400 K in 9 ps and then to 100 K, and relaxed it. r²SCAN in our DFT code at 500 eV (PAW, Γ point, dipole correction) then relaxed it for up to 12 steps, towards 0.12 eV/Å. Atoms tagged 0 stayed where the potentials put them, and those tagged 2 moved as one body. The undoped stacks' and crystalline oxides' values were calculated beforehand in our DFT code, with the same PAW files. A threshold shift is the vacuum step of a blank, which is the same stack with a layer of HfO₂, less this stack's. The learned potential is poor for open 4f shells, so it melted Y in place of Ho, and only the DFT relaxation tells the two apart. There Ho is trivalent, with its 4f electrons held in the core, so their levels are left out of the gap.", "check_against_measurements": "This method missed its check: for six elements, differences between mean shifts were 0.32 V off, where 0.25 was allowed and predicting no change gives 0.44. That supports a large change's direction, and not its size. The other quantities are unchecked. No measured shift was compared for Ho. No measured shift was compared for In.", "limits": "There is no silicon channel, gate metal or fixed charge, and the layer was put at the interface by hand. The potentials have no explicit long-range electrostatics. PET-MAD's energies favour large dipoles more than r²SCAN's do, so it probably exaggerates differences between layers. The slab's free faces can set its gap. The melt's height is fixed by an assumed volume for each oxide, which the added thickness mostly repeats.", "note": "This is one small glass. Its step scatters from glass to glass by 0.6 to 1.2 V, depending on the layer, so only the mean of many is a prediction. A state's shares are as our DFT code divides it among the atoms, and another division would give other shares.", "caution": "Some of these results are doubtful; see the notes after them.", "zero_of_the_shifts": "The blank only adds HfO₂ to HfO₂, which should shift nothing, yet its vacuum step lies 0.26 ± 0.05 V from that of the stack with no layer, for an unknown cause. So the zero of these shifts is unsure by about that much, and those from the blank were mostly more negative than the measured ones. This layer's mean shift is negative from the blank and positive from the stack with no layer, so the calculation doesn't show which way it moves a threshold.", "threshold_shift_of_all_cells_V": {"mean": -0.193, "standard_error": 0.067, "cells": 126, "mean_from_the_stack_with_no_layer": 0.059}, "r2SCAN": {"vacuum_step_hafnia_less_silica_eV": -0.605, "slab_gap_eV": 2.675, "highest_filled_state_shares": {"O": 0.95, "Si": 0.0, "Hf": 0.03, "In": 0.02, "Ho": 0.0}, "lowest_empty_state_shares": {"O": 0.54, "Si": 0.03, "Hf": 0.03, "In": 0.39, "Ho": 0.01}, "threshold_shift_V": -1.29, "largest_force_left_eV_per_angstrom": 0.082, "dopants": {"Ho": {"effective_coordination_number": 6.81, "oxygen_bond_angstrom": 2.328, "share_of_its_oxygens_on_Si": 0.15, "share_of_its_oxygens_on_Hf": 0.69}, "In": {"effective_coordination_number": 4.46, "oxygen_bond_angstrom": 2.124, "share_of_its_oxygens_on_Si": 0.24, "share_of_its_oxygens_on_Hf": 0.67}}, "Si_O_Si_bridges": 44, "oxygens_on_one_Si": 8, "O_O_bonds": 0}, "structure_from_the_learned_potentials": {"cell_angstrom": [10.5, 10.5, 29.0], "elements": "O O O O Si Si O Si Si Si Si O O Si O O O O Si O O O Si O O O Si Si O Si Si Si Si O O O O Si O O O Si O Si O O O O Si O O O O O O Si Si O Si O O O O O Si O O O O Si O O Hf O O O O O O O O O O O O O O Hf O Hf O Hf O O Hf O O O O O Hf Hf O Hf O O O O O Hf O Hf Hf Hf O Hf O Hf O Hf O O O O O O Hf Hf Hf O Hf O O O Hf Hf Hf O O O O Hf Hf O O O In In In Ho O O O Ho O O O In O O In O O In", "tags": "11100110101111110100100100100100010101110111101110000011010011101010010111211112112221122211221212112121222222211222121212121112221211212112111211111111111111111111", "positions_angstrom": [[1.443, 4.569, 11.254], [7.615, 9.352, 16.34], [10.296, 8.852, 15.069], [1.158, 9.436, 7.234], [10.282, 9.322, 8.041], [6.663, 5.907, 12.395], [4.443, 8.389, 12.709], [3.871, 9.848, 6.549], [0.472, 2.692, 13.617], [7.702, 5.45, 6.5], [3.637, 0.304, 9.403], [4.111, 6.774, 10.679], [0.952, 6.702, 10.419], [6.758, 10.017, 15.186], [3.064, 0.094, 12.593], [9.755, 3.238, 12.627], [6.388, 6.367, 6.301], [0.427, 0.302, 11.774], [8.786, 3.986, 8.893], [4.925, 8.612, 6.379], [10.258, 4.582, 9.131], [4.45, 1.598, 8.87], [5.206, 7.167, 7.062], [8.339, 0.008, 11.247], [5.641, 7.363, 8.627], [8.546, 9.056, 5.461], [4.011, 6.892, 12.284], [4.771, 2.083, 7.357], [7.656, 3.997, 5.766], [1.106, 5.188, 9.76], [1.164, 9.407, 5.623], [3.706, 4.853, 7.957], [9.131, 0.048, 5.864], [4.89, 4.881, 9.08], [3.899, 6.18, 7.021], [7.314, 4.413, 12.748], [9.299, 10.493, 7.493], [8.295, 3.284, 11.996], [10.469, 6.168, 12.977], [2.513, 6.568, 12.75], [9.624, 7.906, 7.58], [9.837, 9.793, 11.137], [0.902, 3.916, 14.61], [7.351, 0.34, 12.481], [4.37, 9.816, 10.446], [0.422, 7.996, 5.214], [2.381, 0.968, 10.218], [6.618, 6.02, 10.77], [5.364, 6.268, 9.78], [3.931, 3.467, 7.125], [6.352, 2.299, 7.225], [4.395, 0.877, 6.314], [0.125, 0.099, 5.157], [2.744, 9.601, 5.364], [5.75, 0.198, 12.347], [1.902, 0.93, 11.782], [9.46, 7.758, 5.944], [9.774, 8.51, 12.037], [7.792, 2.586, 6.571], [8.871, 6.288, 5.724], [5.112, 5.873, 12.947], [7.484, 1.99, 12.654], [7.461, 7.09, 13.05], [8.246, 1.367, 5.581], [4.409, 9.858, 12.054], [8.867, 2.793, 7.782], [8.236, 3.49, 10.382], [2.251, 5.004, 8.656], [7.91, 5.144, 8.106], [1.175, 6.057, 11.954], [3.472, 9.816, 8.136], [10.316, 9.502, 9.626], [1.871, 2.432, 18.422], [0.784, 7.977, 18.139], [1.503, 9.508, 23.84], [3.302, 7.895, 18.215], [0.501, 5.906, 19.593], [8.49, 2.564, 20.094], [5.76, 6.061, 20.092], [6.745, 6.009, 23.843], [3.248, 9.485, 20.203], [2.948, 4.229, 18.161], [1.817, 7.757, 22.023], [9.561, 9.512, 23.791], [9.557, 6.017, 23.798], [8.038, 3.26, 15.899], [3.216, 2.565, 20.146], [5.598, 0.76, 23.412], [4.348, 4.267, 21.83], [8.19, 6.013, 22.321], [5.788, 9.517, 19.877], [4.655, 7.786, 19.775], [4.348, 0.76, 21.825], [7.073, 4.262, 22.027], [7.123, 6.042, 18.622], [7.072, 0.761, 22.027], [3.229, 6.052, 20.069], [4.304, 6.02, 23.788], [8.476, 6.066, 20.226], [0.675, 0.587, 17.936], [5.602, 4.261, 23.415], [4.711, 0.824, 19.74], [7.072, 7.761, 22.03], [4.531, 4.272, 19.649], [1.821, 0.76, 22.023], [9.6, 0.761, 21.837], [9.559, 2.511, 23.792], [6.746, 9.511, 23.843], [1.818, 4.264, 22.018], [2.936, 9.509, 22.307], [4.304, 9.512, 23.78], [9.81, 0.746, 19.708], [2.014, 9.582, 18.57], [0.355, 0.759, 23.418], [9.599, 4.264, 21.838], [5.597, 7.76, 23.416], [8.454, 0.683, 18.23], [0.356, 4.26, 23.419], [0.221, 3.484, 17.841], [0.353, 7.758, 23.421], [2.587, 9.682, 16.354], [1.502, 6.006, 23.841], [8.471, 9.437, 20.14], [1.502, 2.513, 23.834], [3.38, 6.091, 16.287], [5.711, 2.552, 19.757], [9.284, 7.573, 13.702], [2.938, 6.011, 22.31], [8.188, 9.511, 22.319], [4.305, 2.512, 23.779], [9.841, 4.153, 19.646], [6.746, 2.511, 23.839], [8.925, 6.27, 15.318], [5.914, 7.687, 17.978], [8.19, 2.511, 22.318], [9.906, 7.745, 19.793], [2.937, 2.512, 22.305], [3.265, 0.788, 18.332], [5.809, 0.629, 17.887], [9.6, 7.758, 21.837], [8.506, 4.603, 18.147], [2.064, 6.151, 18.205], [7.244, 9.553, 18.363], [4.347, 7.76, 21.827], [0.78, 5.791, 16.7], [5.219, 9.377, 15.256], [4.263, 7.906, 16.299], [9.773, 4.406, 16.11], [9.966, 7.501, 16.594], [4.192, 0.925, 16.196], [0.54, 2.382, 20.001], [6.312, 1.071, 15.242], [8.569, 7.7, 18.209], [7.263, 2.612, 18.097], [2.336, 2.18, 16.35], [10.422, 1.44, 14.471], [1.74, 2.274, 12.663], [2.815, 4.155, 15.673], [5.865, 4.512, 18.077], [0.516, 9.556, 20.014], [6.52, 3.065, 14.609], [4.552, 3.075, 15.118], [7.675, 9.903, 13.787], [0.786, 0.161, 15.761]]}, "structure_after_r2SCAN": {"cell_angstrom": [10.5, 10.5, 29.0], "elements": "O O O O Si Si O Si Si Si Si O O Si O O O O Si O O O Si O O O Si Si O Si Si Si Si O O O O Si O O O Si O Si O O O O Si O O O O O O Si Si O Si O O O O O Si O O O O Si O O Hf O O O O O O O O O O O O O O Hf O Hf O Hf O O Hf O O O O O Hf Hf O Hf O O O O O Hf O Hf Hf Hf O Hf O Hf O Hf O O O O O O Hf Hf Hf O Hf O O O Hf Hf Hf O O O O Hf Hf O O O In In In Ho O O O Ho O O O In O O In O O In", "tags": "11100110101111110100100100100100010101110111101110000011010011101010010111211112112221122211221212112121222222211222121212121112221211212112111211111111111111111111", "positions_angstrom": [[1.456, 4.569, 11.249], [7.861, 9.437, 16.241], [10.505, 8.912, 14.961], [1.158, 9.436, 7.234], [10.282, 9.322, 8.041], [6.734, 5.907, 12.376], [4.49, 8.378, 12.7], [3.871, 9.848, 6.549], [0.595, 2.743, 13.556], [7.702, 5.45, 6.5], [3.663, 0.288, 9.402], [4.143, 6.758, 10.679], [0.989, 6.705, 10.42], [6.963, 10.086, 15.111], [3.102, 0.071, 12.575], [9.835, 3.257, 12.596], [6.388, 6.367, 6.301], [0.445, 0.31, 11.777], [8.786, 3.986, 8.893], [4.925, 8.612, 6.379], [10.258, 4.593, 9.133], [4.45, 1.598, 8.87], [5.206, 7.167, 7.062], [8.367, -0.023, 11.146], [5.641, 7.363, 8.627], [8.546, 9.056, 5.461], [4.064, 6.875, 12.283], [4.771, 2.083, 7.357], [7.656, 3.997, 5.766], [1.11, 5.192, 9.762], [1.164, 9.407, 5.623], [3.706, 4.853, 7.957], [9.131, 0.048, 5.864], [4.906, 4.879, 9.066], [3.899, 6.18, 7.021], [7.402, 4.417, 12.721], [9.299, 10.493, 7.493], [8.372, 3.275, 11.974], [10.506, 6.192, 12.969], [2.568, 6.535, 12.746], [9.624, 7.906, 7.58], [9.876, 9.795, 11.11], [1.075, 3.98, 14.503], [7.416, 0.336, 12.402], [4.424, 9.813, 10.435], [0.422, 7.996, 5.214], [2.392, 0.916, 10.199], [6.661, 6.026, 10.751], [5.39, 6.259, 9.776], [3.931, 3.467, 7.125], [6.352, 2.299, 7.225], [4.395, 0.877, 6.314], [0.125, 0.099, 5.157], [2.744, 9.601, 5.364], [5.812, 0.178, 12.329], [1.935, 0.906, 11.763], [9.46, 7.758, 5.944], [9.825, 8.493, 11.98], [7.792, 2.586, 6.571], [8.871, 6.288, 5.724], [5.182, 5.865, 12.926], [7.579, 1.97, 12.582], [7.528, 7.079, 13.054], [8.246, 1.367, 5.581], [4.461, 9.85, 12.044], [8.867, 2.793, 7.782], [8.261, 3.478, 10.365], [2.251, 5.004, 8.656], [7.91, 5.144, 8.106], [1.215, 6.059, 11.955], [3.472, 9.816, 8.136], [10.383, 9.508, 9.611], [2.154, 2.518, 18.326], [1.063, 8.066, 18.035], [1.83, 9.609, 23.738], [3.575, 7.971, 18.107], [0.798, 5.993, 19.486], [8.797, 2.66, 19.992], [6.068, 6.158, 19.994], [7.073, 6.111, 23.741], [3.555, 9.574, 20.09], [3.227, 4.312, 18.058], [2.145, 7.859, 21.922], [9.888, 9.614, 23.689], [9.884, 6.118, 23.696], [8.265, 3.305, 15.87], [3.529, 2.659, 20.035], [5.925, 0.861, 23.31], [4.675, 4.368, 21.728], [8.517, 6.114, 22.219], [6.09, 9.604, 19.769], [4.947, 7.874, 19.67], [4.675, 0.861, 21.723], [7.401, 4.363, 21.926], [7.413, 6.136, 18.518], [7.4, 0.862, 21.925], [3.534, 6.15, 19.955], [4.631, 6.121, 23.686], [8.782, 6.171, 20.121], [0.95, 0.671, 17.849], [5.929, 4.363, 23.313], [5.008, 0.92, 19.637], [7.399, 7.863, 21.928], [4.835, 4.359, 19.553], [2.148, 0.861, 21.921], [9.927, 0.863, 21.735], [9.887, 2.612, 23.69], [7.074, 9.613, 23.741], [2.146, 4.365, 21.916], [3.263, 9.61, 22.205], [4.632, 9.614, 23.678], [10.11, 0.841, 19.611], [2.302, 9.669, 18.47], [0.682, 0.861, 23.316], [9.926, 4.365, 21.736], [5.925, 7.862, 23.314], [8.737, 0.778, 18.142], [0.683, 4.362, 23.317], [0.487, 3.552, 17.753], [0.68, 7.86, 23.32], [2.83, 9.776, 16.257], [1.829, 6.108, 23.74], [8.782, 9.532, 20.035], [1.83, 2.615, 23.732], [3.619, 6.156, 16.159], [6.022, 2.644, 19.68], [9.355, 7.632, 13.688], [3.266, 6.113, 22.208], [8.515, 9.613, 22.217], [4.632, 2.614, 23.677], [10.137, 4.247, 19.561], [7.074, 2.612, 23.737], [9.081, 6.339, 15.319], [6.186, 7.77, 17.866], [8.517, 2.612, 22.216], [10.198, 7.843, 19.696], [3.264, 2.614, 22.203], [3.55, 0.878, 18.23], [6.093, 0.744, 17.79], [9.928, 7.86, 21.735], [8.793, 4.687, 18.066], [2.35, 6.223, 18.101], [7.535, 9.658, 18.271], [4.674, 7.861, 21.725], [1.037, 5.856, 16.597], [5.429, 9.459, 15.195], [4.527, 7.953, 16.203], [9.99, 4.475, 16.061], [10.247, 7.564, 16.504], [4.43, 0.997, 16.127], [0.853, 2.472, 19.918], [6.525, 1.136, 15.137], [8.849, 7.804, 18.115], [7.554, 2.692, 18.054], [2.562, 2.245, 16.251], [10.585, 1.498, 14.436], [1.83, 2.292, 12.573], [3.009, 4.221, 15.57], [6.153, 4.597, 17.988], [0.826, 9.648, 19.923], [6.712, 3.159, 14.632], [4.74, 3.12, 15.066], [7.82, 9.903, 13.688], [1.018, 0.226, 15.676]]}, "notes_on_the_results": {"known_limit": "Where our DFT code holds a lanthanide's 4f shell in the core, it uses pslibrary's PAW files with an added f projector. That projector was set by agreement with VASP, so a repeat in VASP isn't wholly independent. "}, "run_times": ["melt and quench of 2 cells with the learned potential PET-MAD, 64 runs (164 atoms): 1,989 to 6,169 s each on 4 vCPUs (AMD EPYC, Intel Xeon).", "r²SCAN relaxation in our DFT code, 128 runs (164 atoms): 141 to 1,187 s each on 16 vCPUs (AMD EPYC, Intel Xeon).", "HSE06 single point in our DFT code, 4 runs (164 atoms): 423 to 1,317 s each on 16 vCPUs (AMD EPYC, Intel Xeon)."]}